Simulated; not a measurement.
{"formula": "YCrOTe2", "space_group": "C2/m", "property": "surface energy and work function", "of": {"face": "(3 0 1)", "terminations": ["O, with YTe (out of Y2Cr2Te2) at 0.11 Å, Te at 1.54 Å, O at 1.76 Å, Y2CrTe (out of Y2Cr2Te2) at 1.92 Å and O at 2.11 Å beneath it as cut", "CrTe (out of Y2Cr2Te2), with Te at 1.39 Å, O at 1.61 Å, YCr2Te (out of Y2Cr2Te2) at 1.75 Å and Te at 2.18 Å beneath it as cut"]}, "method": {"name": "r²SCAN on a slab", "program": "dft"}, "notes": ["The cut isn't flat, but goes round some atoms.", "The cut breaks 13.8 Y–Te (3.21 to 3.45 Å), 3.3 Cr–Te (2.80 Å) and 2.4 Cr–O (2.07 Å) bonds per nm², for the two new faces together.", "The slab's two sides differ, so its energy and stress are their means, and any pair of numbers is in the order of the terminations.", "The slab is bare and stoichiometric. A learned potential (PET-OMat) chose its cut and starting positions, from which r²SCAN relaxed it, with its middle held.", "The values leave out spin–orbit coupling.", "The remaining notes are on the crystal's structure and ground state.", "r²SCAN can give a metal moments that are too large, or that the real one lacks, and can choose the wrong order."], "caution": "Some of these results are doubtful; see the notes after them.", "structure": {"cell": {"a": 11.933, "b": 3.922, "c": 9.275, "beta": 95.44}, "sites": [["Y", "4i", 0.2104, 0, 0.3466], ["Cr", "2a", 0, 0, 0], ["Cr", "2d", 0, 0.5, 0.5], ["O", "4i", 0.3342, 0, 0.5467], ["Te", "4i", 0.0595, 0, 0.7089], ["Te", "4i", 0.351, 0, 0.9316]], "relaxed_in": "r²SCAN", "starting_structure": "a calculated one, made by putting other elements into a structure from the Materials Project or the Crystallography Open Database and relaxing it with the learned potential PET-OMat", "slab": {"atoms": 60, "thickness_A": 10.6, "surface_cell": {"a": 3.92, "b": 31.3, "gamma": 90.0}}}, "values": {"mean_surface_energy_J_per_m2": null, "work_function_eV": null}, "ground_state": {"method": "r²SCAN", "program": "dft", "energy_above_hull_meV_per_atom": 118, "magnetic_order": "ferromagnetic"}, "notes_on_the_results": {"notes": ["More than 3.5 Å below the face, neighbouring atoms move 0.6 Å against each other as the slab relaxes, so it may no longer be a piece of this crystal. So its figures are unreliable, and none is given as a value."], "on_the_method": {"known_error": "None applies, since it gives no value."}}, "run_times": {"this_property": ["The learned potential PET-OMat, first guess at the structure, which DFT may not use (10 atoms): 6 s on 4 vCPUs (AMD EPYC).", "The learned potential PET-OMat, screening and relaxations of candidate slabs (at most 96 atoms, 16 faces): 3.5 min on 16 vCPUs (AMD EPYC).", "r²SCAN relaxation in a fixed cell (60 atoms, 20 k-points, spin-polarised, cell with vacuum, 6 steps): 10 min on 16 vCPUs (AMD EPYC).", "r²SCAN single point, 2 runs (spin-polarised): 1.8 min (10 atoms, 1,036 k-points) and 8.6 min (60 atoms, 28 k-points, cell with vacuum) on 16 vCPUs (AMD EPYC).", "Together these used 6.5 vCPU-hours."]}}